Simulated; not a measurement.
{"formula": "Ce2PuTaN6", "space_group": "P2_1/c", "property": "band gap", "method": {"name": "HSE06, without phonons or spin–orbit coupling", "program": "dft", "known_error": "We have no test on such magnets, and in our tests on four magnetic dioxides of actinides HSE06 missed the measured gap by 0.3 eV on average."}, "notes": ["The least direct gap is taken within one spin.", "HSE06's band edges were sought on its k-mesh, at points where the ground state's bands lie at or near their edges, and where its own levels pointed to a narrower gap. So a place that symmetry doesn't fix is usually taken from those bands, and is only rough.", "Spin–orbit coupling, which is left out, splits a partly filled f shell, and may change this gap markedly.", "Coordinates of k are in the reciprocal axes of the conventional cell.", "The remaining notes are on the crystal's structure and ground state.", "A partly filled 5f shell has several states in r²SCAN, and a calculation can end in one that is up to 0.1 eV per atom above the lowest, with another gap and another ranking of the magnetic orders.", "r²SCAN puts the filled 5f levels of plutonium too high and the empty ones too low, so the real gap may be much wider than r²SCAN's.", "r²SCAN can choose the wrong magnetic order, or give one to a crystal that really has none."], "caution": "The crystal's structure or ground state is in some doubt; see the notes after the results.", "structure": {"cell": {"a": 5.694, "b": 5.798, "c": 9.955, "beta": 124.6}, "sites": [["Ce", "4e", 0.2586, 0.0424, 0.7484], ["Pu", "2a", 0, 0, 0], ["Ta", "2d", 0.5, 0, 0.5], ["N", "4e", 0.1427, 0.0409, 0.2596], ["N", "4e", 0.2654, 0.6921, 0.0601], ["N", "4e", 0.3718, 0.2021, 0.0636]], "relaxed_in": "r²SCAN", "starting_structure": "a calculated one from the Alexandria database"}, "values": {"band_gap_eV": 1.59, "gap_type": "indirect", "valence_top_at": "near k = (0.3, 0.32, −0.13)", "conduction_bottom_at": "zone-boundary point k = (0.5, 0, 0)", "least_direct_gap_eV": 1.74, "least_direct_gap_at": "near k = (0.3, 0.32, −0.13)", "band_gap_with_spin_orbit_eV": null}, "ground_state": {"method": "r²SCAN", "program": "dft", "energy_above_hull_meV_per_atom": 66, "band_gap_eV": 0.55, "band_gap_with_spin_orbit_eV": 0.4, "magnetic_order": "ferromagnetic"}, "notes_on_the_results": {"notes": ["Both edges belong to the majority spin.", "HSE06 with spin–orbit coupling isn't set up here for magnets. The change that the coupling makes in r²SCAN would leave a gap of 1.44 eV, but what it does to this partly filled shell there needn't hold in HSE06.", "The remaining notes are on the crystal's structure and ground state.", "The ground state's moments on plutonium are the spins alone, without the orbital moments that spin–orbit coupling brings. The real moments on plutonium, and their order, may be quite different, or they may vanish."]}, "run_times": {"this_property": ["HSE06 single point with band energies, 2 runs (20 atoms, 30 k-points, bands at 9 k-points, spin-polarised): 18 to 23 min each on 16 vCPUs (Intel Xeon).", "PBEsol+U single point, 2 runs (20 atoms, 12 k-points, spin-polarised): 42 to 86 s each on 4 vCPUs (Intel Xeon).", "PBEsol+U search for the lowest filling of the orbitals (20 atoms, 12 k-points, spin-polarised, light settings): 3.5 min on 4 vCPUs (Intel Xeon).", "Together these used 11 vCPU-hours."]}}